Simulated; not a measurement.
{"material": "amorphous SiO₂/largely crystalline HfO₂ with an oxide layer of 50% Ce and 50% Sn", "family": "dipole layers between amorphous silica and largely crystalline hafnia", "design": {"dopant": "Sn", "codopant": "Ce", "share": 50}, "added_cations_1e14_per_cm2": {"Ce": 3.63, "Sn": 3.63}, "method": "Learned potentials made this structure. NEP89 quenched the two films, and PET-MAD relaxed them, and then, with every mass set to 25 u, melted the middle of the stack at 5000 K, held it at 3200 K for 4.5 ps, cooled it to 1400 K in 9 ps and then to 100 K, and relaxed it. r²SCAN at 500 eV (PAW, Γ point, dipole correction) then relaxed it for up to 12 steps, towards 0.12 eV/Å. Atoms tagged 0 stayed where the potentials put them, and those tagged 2 moved as one body. The undoped stacks' and crystalline oxides' values were calculated beforehand in the DFT code, with the same PAW files. A threshold shift is the vacuum step of a blank, which is the same stack with a layer of HfO₂, less this stack's.", "check_against_measurements": "This method missed its check: for six elements, differences between mean shifts were 0.32 V off, where 0.25 was allowed and predicting no change gives 0.44. That supports a large change's direction, and not its size. The other quantities are unchecked. No measured shift was compared for Ce. No measured shift was compared for Sn.", "limits": "There is no silicon channel, gate metal or fixed charge, and the layer was put at the interface by hand. The potentials have no explicit long-range electrostatics. PET-MAD's energies favour large dipoles more than r²SCAN's do, so it probably exaggerates differences between layers. The slab's free faces can set its gap. The melt's height is fixed by an assumed volume for each oxide, which the added thickness mostly repeats.", "note": "This is one small glass. Its step scatters from glass to glass by 0.6 to 1.2 V, depending on the layer, so only the mean of many is a prediction. A state's shares are as the DFT code divides it among the atoms, and another division would give other shares.", "zero_of_the_shifts": "The blank only adds HfO₂ to HfO₂, which should shift nothing, yet its vacuum step lies 0.26 ± 0.05 V from that of the stack with no layer, for an unknown cause. So the zero of these shifts is unsure by about that much, and those from the blank were mostly more negative than the measured ones.", "threshold_shift_of_all_cells_V": {"mean": -0.331, "standard_error": 0.055, "cells": 119, "mean_from_the_stack_with_no_layer": -0.073}, "r2SCAN": {"vacuum_step_hafnia_less_silica_eV": -1.272, "slab_gap_eV": 1.38, "highest_filled_state_shares": {"O": 0.95, "Si": 0.0, "Hf": 0.05, "Sn": 0.0, "Ce": 0.0}, "lowest_empty_state_shares": {"O": 0.03, "Si": 0.0, "Hf": 0.0, "Sn": 0.0, "Ce": 0.96}, "threshold_shift_V": 0.356, "largest_force_left_eV_per_angstrom": 1.238, "dopants": {"Ce": {"effective_coordination_number": 4.53, "oxygen_bond_angstrom": 2.21, "share_of_its_oxygens_on_Si": 0.42, "share_of_its_oxygens_on_Hf": 0.47}, "Sn": {"effective_coordination_number": 5.07, "oxygen_bond_angstrom": 2.025, "share_of_its_oxygens_on_Si": 0.33, "share_of_its_oxygens_on_Hf": 0.61}}, "Si_O_Si_bridges": 38, "oxygens_on_one_Si": 21, "O_O_bonds": 0}, "structure_from_the_learned_potentials": {"cell_angstrom": [10.5, 10.5, 30.0], "elements": "O O O O O O O O O O Si O O Si O Si O Si Si Si O O Si O Si Si O O O O O O O O O Si Si Si Si O O O O Si Si Si Si O O O O O O Si O Si Si Si O Si Si O O O Si O O O O O O O O O Hf O O Hf O O O O Hf Hf O Hf Hf O O O O O O O Hf Hf Hf O O O Hf O O O O Hf O O O O O Hf Hf O O O O Hf O O O Hf Hf O O Hf Hf O O O Hf O Hf O O Hf Hf O Hf O Hf O O O O Sn O O Sn O O O O Ce O O Ce O O O Ce O O O O Sn Sn Ce", "tags": "111111010110011001101100110001111110100000001100101011010100010101000000212212122222111121121111122112211112221212222211212122112222211111212211111111111111111111111111", "positions_angstrom": [[1.742, 4.852, 12.248], [4.378, 4.839, 12.488], [9.582, 9.962, 11.176], [1.389, 0.56, 10.31], [9.806, 4.938, 11.32], [10.107, 3.954, 13.741], [4.453, 9.65, 7.078], [6.069, 9.056, 15.715], [8.537, 1.467, 6.63], [8.508, 7.17, 10.83], [3.163, 4.505, 11.479], [7.376, 3.233, 5.317], [0.946, 4.693, 7.319], [2.799, 6.53, 19.956], [5.748, 0.338, 10.993], [6.876, 3.673, 9.24], [5.668, 2.308, 6.842], [5.798, 0.835, 12.563], [1.66, 2.149, 10.615], [7.638, 4.477, 6.358], [7.484, 4.727, 10.271], [6.999, 2.117, 9.656], [7.037, 1.801, 6.102], [3.736, 7.984, 9.137], [3.447, 1.443, 14.439], [10.444, 10.32, 9.88], [4.227, 7.091, 6.731], [0.634, 2.072, 6.91], [2.06, 8.692, 7.212], [0.296, 8.994, 15.046], [1.147, 10.281, 19.082], [3.449, 5.505, 10.169], [8.214, 8.292, 14.304], [0.506, 2.597, 11.656], [8.013, 0.299, 15.19], [10.15, 5.696, 7.342], [8.671, 4.682, 17.069], [1.544, 3.213, 7.648], [5.978, 0.838, 9.489], [6.539, 0.26, 5.725], [0.088, 8.867, 9.044], [5.784, 6.479, 8.707], [7.687, 3.846, 7.856], [4.573, 2.698, 7.968], [5.39, 6.128, 12.647], [4.552, 6.702, 9.816], [0.469, 8.68, 7.462], [9.09, 5.178, 6.217], [5.282, 6.972, 11.238], [5.279, 3.87, 8.882], [6.448, 10.016, 13.259], [10.352, 9.984, 6.686], [3.049, 2.894, 11.141], [7.195, 9.529, 14.596], [9.738, 0.863, 8.817], [0.274, 4.082, 12.281], [5.798, 6.813, 7.1], [8.812, 5.697, 10.301], [4.536, 1.378, 8.924], [9.944, 0.983, 7.216], [3.575, 8.362, 7.548], [5.969, 6.689, 17.19], [6.461, 5.6, 6.271], [4.251, 1.044, 13.065], [6.073, 9.755, 6.941], [6.707, 2.162, 12.892], [9.519, 5.755, 8.836], [6.605, 8.215, 6.789], [3.15, 3.108, 7.307], [6.627, 10.364, 8.357], [1.504, 2.949, 9.236], [10.481, 7.232, 6.945], [4.735, 1.244, 22.866], [2.873, 7.762, 21.169], [1.233, 7.965, 24.256], [1.23, 9.219, 22.672], [8.288, 2.163, 18.855], [6.482, 5.38, 23.155], [1.104, 2.326, 19.115], [1.235, 6.493, 22.868], [6.481, 4.005, 24.625], [8.229, 9.221, 22.673], [9.982, 5.382, 23.155], [4.734, 2.713, 24.257], [8.362, 5.748, 15.88], [8.321, 1.376, 16.784], [9.969, 1.039, 19.43], [9.864, 2.6, 20.826], [8.232, 6.496, 22.865], [6.566, 2.524, 20.75], [2.916, 2.731, 20.815], [1.236, 3.967, 22.676], [10.103, 7.846, 20.649], [6.389, 7.736, 20.618], [1.138, 3.779, 20.541], [1.253, 9.005, 20.613], [9.659, 7.364, 15.538], [2.984, 1.566, 24.683], [2.982, 4.006, 24.634], [10.19, 7.848, 17.355], [8.206, 3.745, 20.396], [9.978, 1.567, 24.683], [2.984, 6.817, 24.683], [8.267, 7.097, 19.163], [3.55, 8.666, 16.379], [6.31, 6.246, 19.064], [1.704, 7.646, 19.11], [6.482, 9.257, 24.631], [8.233, 1.248, 22.857], [4.733, 6.495, 22.864], [3.041, 10.358, 20.933], [9.98, 0.131, 23.156], [4.774, 3.625, 20.539], [6.481, 6.814, 24.682], [9.982, 6.816, 24.681], [4.739, 9.22, 22.67], [4.73, 3.968, 22.674], [2.982, 0.131, 23.155], [1.626, 5.379, 19.352], [10.076, 0.731, 17.299], [1.232, 1.243, 22.872], [4.68, 8.765, 20.584], [4.734, 7.965, 24.255], [10.043, 10.349, 21.088], [2.983, 9.258, 24.624], [8.232, 2.715, 24.252], [2.774, 1.2, 19.371], [4.278, 7.016, 19.361], [8.233, 3.973, 22.67], [6.487, 1.564, 24.68], [8.232, 7.965, 24.256], [9.981, 4.008, 24.627], [6.485, 0.128, 23.155], [4.67, 1.99, 19.154], [3.028, 0.479, 17.51], [10.352, 6.586, 18.967], [8.216, 8.679, 20.522], [8.211, 10.159, 19.188], [1.232, 2.716, 24.26], [2.241, 0.453, 14.851], [2.983, 5.378, 23.16], [9.978, 9.258, 24.628], [9.892, 5.112, 20.779], [10.17, 4.977, 17.617], [4.626, 1.359, 15.597], [9.657, 8.183, 12.179], [5.08, 9.79, 18.874], [3.569, 5.49, 15.91], [4.718, 7.164, 15.781], [7.742, 4.668, 18.444], [6.367, 10.246, 21.086], [3.215, 5.256, 21.049], [6.526, 5.054, 20.932], [4.573, 3.549, 16.786], [6.859, 5.497, 12.957], [5.006, 4.567, 18.799], [7.608, 3.827, 13.967], [8.636, 3.252, 16.23], [2.927, 2.996, 14.476], [0.715, 6.226, 15.052], [1.359, 9.824, 16.5], [6.102, 3.872, 15.373], [6.417, 0.988, 17.407], [4.961, 7.109, 13.842], [2.597, 3.376, 17.12], [4.816, 10.239, 16.854], [6.474, 0.912, 19.444], [1.603, 4.463, 15.465]]}, "structure_after_r2SCAN": {"cell_angstrom": [10.5, 10.5, 30.0], "elements": "O O O O O O O O O O Si O O Si O Si O Si Si Si O O Si O Si Si O O O O O O O O O Si Si Si Si O O O O Si Si Si Si O O O O O O Si O Si Si Si O Si Si O O O Si O O O O O O O O O Hf O O Hf O O O O Hf Hf O Hf Hf O O O O O O O Hf Hf Hf O O O Hf O O O O Hf O O O O O Hf Hf O O O O Hf O O O Hf Hf O O Hf Hf O O O Hf O Hf O O Hf Hf O Hf O Hf O O O O Sn O O Sn O O O O Ce O O Ce O O O Ce O O O O Sn Sn Ce", "tags": "111111010110011001101100110001111110100000001100101011010100010101000000212212122222111121121111122112211112221212222211212122112222211111212211111111111111111111111111", "positions_angstrom": [[1.795, 4.681, 12.105], [4.477, 4.647, 12.31], [9.723, 9.981, 11.247], [1.501, 0.456, 10.146], [9.831, 4.532, 11.215], [10.215, 3.683, 13.661], [4.453, 9.65, 7.078], [6.069, 8.63, 15.558], [8.537, 1.467, 6.63], [8.97, 7.015, 11.148], [3.221, 4.391, 11.335], [7.376, 3.233, 5.317], [0.946, 4.693, 7.319], [2.754, 6.032, 19.54], [5.772, 0.099, 10.868], [6.876, 3.673, 9.24], [5.668, 2.308, 6.842], [5.62, 0.55, 12.42], [1.793, 2.029, 10.518], [7.638, 4.477, 6.358], [7.499, 4.781, 10.24], [6.979, 2.127, 9.724], [7.037, 1.801, 6.102], [3.736, 7.984, 9.137], [3.272, 1.055, 14.116], [10.5, 10.306, 9.84], [4.227, 7.091, 6.731], [0.634, 2.072, 6.91], [2.06, 8.692, 7.212], [0.141, 8.329, 14.036], [1.085, 9.798, 18.68], [3.44, 5.476, 10.09], [8.04, 7.945, 13.801], [0.687, 2.328, 11.659], [8.018, -0.194, 14.852], [10.15, 5.696, 7.342], [8.597, 4.222, 16.691], [1.544, 3.213, 7.648], [5.978, 0.838, 9.489], [6.539, 0.26, 5.725], [0.088, 8.867, 9.044], [5.784, 6.479, 8.707], [7.687, 3.846, 7.856], [4.573, 2.698, 7.968], [5.413, 5.978, 12.53], [4.538, 6.686, 9.78], [0.469, 8.68, 7.462], [9.09, 5.178, 6.217], [5.296, 6.911, 11.191], [5.279, 3.87, 8.882], [6.137, 9.692, 13.141], [10.352, 9.984, 6.686], [3.187, 2.782, 10.98], [7.018, 9.144, 14.352], [9.738, 0.863, 8.817], [0.386, 3.828, 12.213], [5.798, 6.813, 7.1], [8.951, 5.58, 10.351], [4.536, 1.378, 8.924], [9.944, 0.983, 7.216], [3.575, 8.362, 7.548], [5.986, 6.207, 16.826], [6.461, 5.6, 6.271], [4.022, 0.74, 12.7], [6.073, 9.755, 6.941], [6.55, 1.827, 12.786], [9.519, 5.755, 8.836], [6.605, 8.215, 6.789], [3.15, 3.108, 7.307], [6.627, 10.364, 8.357], [1.504, 2.949, 9.236], [10.481, 7.232, 6.945], [4.699, 0.732, 22.455], [2.824, 7.254, 20.754], [1.197, 7.453, 23.845], [1.194, 8.707, 22.262], [8.33, 1.731, 18.428], [6.446, 4.869, 22.745], [1.028, 1.844, 18.722], [1.199, 5.982, 22.457], [6.445, 3.494, 24.215], [8.193, 8.709, 22.262], [9.947, 4.87, 22.745], [4.699, 2.202, 23.847], [8.3, 5.288, 15.488], [8.288, 0.932, 16.448], [9.934, 0.562, 19.066], [9.833, 2.097, 20.476], [8.196, 5.985, 22.455], [6.529, 2.012, 20.305], [2.859, 2.225, 20.406], [1.2, 3.456, 22.265], [10.053, 7.358, 20.263], [6.353, 7.257, 20.212], [1.1, 3.286, 20.147], [1.212, 8.512, 20.212], [9.608, 6.841, 15.19], [2.949, 1.054, 24.272], [2.946, 3.495, 24.223], [10.142, 7.561, 16.882], [8.179, 3.243, 20.028], [9.942, 1.055, 24.272], [2.949, 6.306, 24.273], [8.243, 6.674, 18.724], [3.426, 8.25, 16.044], [6.291, 5.768, 18.713], [1.633, 7.159, 18.695], [6.446, 8.746, 24.22], [8.197, 0.737, 22.446], [4.697, 5.984, 22.453], [2.997, 9.851, 20.508], [9.944, -0.381, 22.746], [4.724, 3.126, 20.154], [6.446, 6.303, 24.272], [9.947, 6.305, 24.271], [4.703, 8.708, 22.26], [4.694, 3.457, 22.264], [2.946, -0.38, 22.745], [1.568, 4.897, 18.946], [10.089, 0.24, 16.82], [1.196, 0.732, 22.462], [4.624, 8.269, 20.192], [4.698, 7.453, 23.845], [9.958, 9.83, 20.664], [2.947, 8.746, 24.214], [8.197, 2.203, 23.841], [2.703, 0.718, 18.972], [4.224, 6.544, 18.923], [8.197, 3.461, 22.259], [6.451, 1.052, 24.27], [8.196, 7.454, 23.846], [9.945, 3.497, 24.216], [6.449, -0.383, 22.744], [4.597, 1.501, 18.746], [2.881, 0.035, 17.068], [10.287, 6.126, 18.628], [8.167, 8.243, 20.108], [8.155, 9.726, 18.721], [1.197, 2.205, 23.849], [2.07, -0.008, 14.442], [2.948, 4.867, 22.75], [9.942, 8.746, 24.217], [9.838, 4.631, 20.283], [10.11, 4.571, 17.178], [4.5, 0.873, 15.203], [9.467, 8.429, 12.396], [4.993, 9.341, 18.474], [3.458, 5.022, 15.718], [4.559, 6.678, 15.631], [7.702, 4.207, 18.06], [6.35, 9.736, 20.651], [3.189, 4.75, 20.618], [6.501, 4.548, 20.536], [4.527, 3.058, 16.482], [6.89, 5.386, 12.841], [4.991, 4.082, 18.429], [7.52, 3.563, 13.675], [8.573, 2.8, 15.851], [2.773, 2.582, 14.25], [0.73, 5.891, 14.873], [1.242, 9.399, 16.056], [6.05, 3.555, 15.07], [6.34, 0.616, 17.003], [4.854, 6.875, 13.731], [2.541, 2.899, 16.91], [4.713, 9.817, 16.501], [6.4, 0.423, 19.033], [1.47, 4.006, 15.393]]}, "run_times": ["melt and quench of 2 cells with the learned potential PET-MAD, 64 runs (168 atoms): 2,200 to 5,643 s each on 4 vCPUs (AMD EPYC, Intel Xeon).", "r²SCAN relaxation, 127 runs (168 atoms): 482 to 7,716 s each on 16 vCPUs (AMD EPYC, Intel Xeon).", "HSE06 single point, 4 runs (168 atoms): 494 to 1,278 s each on 16 vCPUs (AMD EPYC, Intel Xeon)."]}